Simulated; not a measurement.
{"formula": "Sr2In12Ga", "space_group": "P4/nbm", "property": "electric field gradients and quadrupole couplings", "method": {"name": "r²SCAN", "program": "dft", "known_error": "In our tests on 74 crystals, 83 quadrupole couplings of various elements lay typically 10% from the measured ones, and within 25% four times in five, though small ones can be far off."}, "notes": ["The gradients are for atoms at rest. Vzz is the tensor's principal value of largest size. A coupling is the size of eQVzz/h, for the isotope's tabulated quadrupole moment Q (Stone, IAEA, INDC(NDS)-0833, 2021). A site's number counts its element's sites in the structure's order.", "Spin–orbit coupling is left out, which can move the gradients at and beside In. In our tests it moved some heavy elements' by next to nothing, and Bi's in Bi₂Se₃ by over half."], "caution": "Some of these results are doubtful; see the notes after them.", "values": {"sites": {"Sr": {"Vzz_1e21_V_per_m2": 0.81, "asymmetry": 0.01, "isotope": "87Sr", "quadrupole_coupling_size_MHz": 5.97, "highest_NQR_line_MHz": 0.996}, "In1": {"Vzz_1e21_V_per_m2": -3.99, "asymmetry": 0.0, "isotope": "115In", "quadrupole_coupling_size_MHz": 74.4, "highest_NQR_line_MHz": 12.4}, "In2": {"Vzz_1e21_V_per_m2": 0.61, "asymmetry": 0.0, "isotope": "115In", "quadrupole_coupling_size_MHz": 11.4, "highest_NQR_line_MHz": 1.91}, "In3": {"Vzz_1e21_V_per_m2": -6.16, "asymmetry": 0.01, "isotope": "115In", "quadrupole_coupling_size_MHz": 115, "highest_NQR_line_MHz": 19.2}, "In4": {"Vzz_1e21_V_per_m2": -13.1, "asymmetry": 0.48, "isotope": "115In", "quadrupole_coupling_size_MHz": 245, "highest_NQR_line_MHz": 40.1}, "Ga": {"Vzz_1e21_V_per_m2": -1.26, "asymmetry": 0.0, "Vzz_axis": "along c", "isotope": "69Ga", "quadrupole_coupling_size_MHz": 5.21, "highest_NQR_line_MHz": 2.6}}}, "structure": {"origin_choice": 2, "cell": {"a": 6.968, "c": 17.324}, "sites": [["Sr", "4h", 0.75, 0.25, 0.2483], ["In", "4g", 0.25, 0.25, 0.1816], ["In", "4g", 0.25, 0.25, 0.3444], ["In", "8m", 0.0001, 0.9999, 0.0871], ["In", "8m", 0.0825, 0.9175, 0.5698], ["Ga", "2c", 0.75, 0.25, 0]], "relaxed_in": "r²SCAN", "starting_structure": "a calculated one from the Alexandria database"}, "ground_state": {"method": "r²SCAN", "program": "dft", "energy_above_hull_meV_per_atom": 10, "magnetic_order": "none"}, "notes_on_the_results": {"notes": ["At Ga, a coarser mesh of k-points changes the gradient by 16%.", "By Löwdin's projections, Ga's p orbital along the axis of Vzz holds 0.75 electrons, and the two across it 0.72 each on average. These counts move charge from anions to cations, so they compare only between sites with like neighbours, and to about 0.03 electron. In our tests an imbalance of under 0.2 electron followed the gradient poorly.", "At Sr, In1, In2, In3 and In4, a coarser mesh of k-points may change the gradient by up to a quarter, or by 0.04 × 10²¹ V/m² where it is small."]}, "run_times": {"this_property": ["r²SCAN single point with electric field gradients, 2 runs (30 atoms): 43 s (72 k-points) and 47 s (128 k-points) on 16 vCPUs (Intel Xeon).", "r²SCAN single point (30 atoms, 100 k-points): 43 s on 16 vCPUs (Intel Xeon).", "Together these used 35 vCPU-minutes."]}}